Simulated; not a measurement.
{"formula": "Ti2PdPtSn2", "space_group": "Pm", "property": "relaxed structure and formation energy", "method": {"name": "r²SCAN", "program": "dft", "known_error": "On alloys and other crystals with few anions or none in our tests, it missed measured formation enthalpies by 0.05 eV per atom and volumes by 1.5% on average. Its competing phases and elements may have used any of our builds. Put on one zero, their energies agreed within 0.13 meV per atom in nine of ten, but about one magnetic run in fifty ended in another state."}, "notes": ["A learned potential took the relaxation's first steps, and DFT finished it. No distortion of lower symmetry was looked for, except any that an order of spins or orbitals brings, so the crystal may be unstable against one.", "The values with spin–orbit coupling rest on a further run, with no atom moved. All the others leave it out.", "The hull is built from a list of measured and predicted phases of these elements, in the same method. Most of those were relaxed by a learned potential and then loosely by DFT, which in a few left the potential's cell as it was.", "In our tests the cohesive energies of 22 transition metals missed by 0.4 eV per atom on average, and a compound carries its elements' errors in proportion.", "A label such as Ti1 counts that element's sites, in the structure's order.", "Our list of phases has no other structure of this formula, so none was compared.", "In an intermetallic compound, boride, carbide or silicide of a transition metal, the gap in r²SCAN can be too wide as well as too narrow."], "values": {"formation_energy_eV_per_atom": -0.784, "energy_above_hull_meV_per_atom": 1, "cohesive_energy_eV_per_atom": 5.06, "band_gap_eV": 0.71, "gap_is_direct": false, "least_direct_gap_eV": 0.76, "density_g_per_cm3": 8.93, "volume_Å3_per_atom": 19.67, "magnetic_order": "none", "formation_energy_with_spin_orbit_eV_per_atom": -0.782, "band_gap_with_spin_orbit_eV": 0.65, "least_direct_gap_with_spin_orbit_eV": 0.7, "dimensions_of_bonding": 3, "is_polar": true, "nearest_neighbours_Å": {"Pd–Sn": 2.66, "Ti–Pt": 2.66, "Pt–Sn": 2.67, "Ti–Pd": 2.67}, "neighbours": {"Ti1, Ti2 and Ti7": "3 Pt at 2.67 to 2.68 Å, 1 Pd at 2.68 to 2.69 Å and 6 Sn at 3.09 to 3.11 Å", "Ti3, Ti5 and Ti8": "2 Pt at 2.66 to 2.67 Å, 2 Pd at 2.69 Å and 6 Sn at 3.08 to 3.10 Å", "Ti4": "4 Pd (2 at 2.67 and 2 at 2.68 Å) and 6 Sn (2 at 3.07 and 4 at 3.08 Å)", "Ti6": "1 Pt at 2.66 Å, 3 Pd (1 at 2.67 and 2 at 2.68 Å) and 6 Sn (2 at 3.08, 3 at 3.09 and 1 at 3.10 Å)", "Pd1, Pd2, Pd3 and Pd4": "4 Sn at 2.66 to 2.67 Å and 4 Ti at 2.67 to 2.69 Å", "Pt1, Pt2, Pt3 and Pt4": "4 Sn at 2.67 to 2.70 Å and 4 Ti at 2.66 to 2.68 Å", "Sn1, Sn4 and Sn6": "2 Pd at 2.66 Å, 2 Pt at 2.69 Å and 6 Ti at 3.07 to 3.11 Å", "Sn2, Sn7 and Sn8": "3 Pd at 2.67 Å, 1 Pt at 2.69 to 2.70 Å and 6 Ti at 3.07 to 3.10 Å", "Sn3": "1 Pd at 2.66 Å, 3 Pt (1 at 2.68 and 2 at 2.69 Å) and 6 Ti (2 at 3.08, 1 at 3.09 and 3 at 3.10 Å)", "Sn5": "4 Pt (2 at 2.67 and 2 at 2.68 Å) and 6 Ti (1 at 3.08 and 5 at 3.09 Å)"}, "lowest_mixture_of_other_formulas": [{"formula": "TiPdSn", "space_group": "F-43m", "share_of_atoms": 0.5, "formation_energy_eV_per_atom": -0.635, "structure_is_from": "the Materials Project"}, {"formula": "TiPtSn", "space_group": "F-43m", "share_of_atoms": 0.5, "formation_energy_eV_per_atom": -0.935, "structure_is_from": "the Materials Project"}], "energy_above_that_mixture_meV_per_atom": 1}, "structure": {"cell": {"a": 7.569, "b": 4.37, "c": 14.491, "beta": 100.01}, "sites": [["Ti", "1a", 0, 0, 0], ["Ti", "1a", 0.2484, 0, 0.75], ["Ti", "1a", 0.4976, 0, 0.4989], ["Ti", "1a", 0.7495, 0, 0.2496], ["Ti", "1b", 0.0032, 0.5, 0.5011], ["Ti", "1b", 0.2516, 0.5, 0.2509], ["Ti", "1b", 0.501, 0.5, 1.0001], ["Ti", "1b", 0.7529, 0.5, 0.7509], ["Pd", "1a", 0.0631, 0, 0.1878], ["Pd", "1a", 0.5629, 0, 0.6876], ["Pd", "1a", 0.8129, 0, 0.4376], ["Pd", "1b", 0.5629, 0.5, 0.1877], ["Pt", "1a", 0.3131, 0, 0.9378], ["Pt", "1b", 0.063, 0.5, 0.6878], ["Pt", "1b", 0.3127, 0.5, 0.4375], ["Pt", "1b", 0.8132, 0.5, 0.9379], ["Sn", "1a", 0.1218, 0, 0.374], ["Sn", "1a", 0.3757, 0, 0.1266], ["Sn", "1a", 0.6248, 0, 0.8738], ["Sn", "1a", 0.8719, 0, 0.6238], ["Sn", "1b", 0.1261, 0.5, 0.8756], ["Sn", "1b", 0.3791, 0.5, 0.6262], ["Sn", "1b", 0.6285, 0.5, 0.3749], ["Sn", "1b", 0.8763, 0.5, 0.1268]], "relaxed_in": "r²SCAN", "before_relaxation": {"source": "a calculated one from the Open Quantum Materials Database", "space_group": "Pm", "cell": {"a": 7.603, "b": 4.389, "c": 14.557, "beta": 100.02}, "sites": [["Ti", "1a", 0, 0, 0], ["Ti", "1a", 0.2482, 0, 0.7504], ["Ti", "1a", 0.4976, 0, 0.4994], ["Ti", "1a", 0.7498, 0, 0.2501], ["Ti", "1b", 0.0033, 0.5, 0.5015], ["Ti", "1b", 0.2513, 0.5, 0.2514], ["Ti", "1b", 0.5006, 0.5, 1], ["Ti", "1b", 0.7529, 0.5, 0.7512], ["Pd", "1a", 0.063, 0, 0.188], ["Pd", "1a", 0.563, 0, 0.6879], ["Pd", "1a", 0.8129, 0, 0.4379], ["Pd", "1b", 0.563, 0.5, 0.188], ["Pt", "1a", 0.3131, 0, 0.9382], ["Pt", "1b", 0.0629, 0.5, 0.688], ["Pt", "1b", 0.3129, 0.5, 0.4378], ["Pt", "1b", 0.813, 0.5, 0.9382], ["Sn", "1a", 0.1221, 0, 0.3744], ["Sn", "1a", 0.3759, 0, 0.1269], ["Sn", "1a", 0.6248, 0, 0.8741], ["Sn", "1a", 0.8721, 0, 0.6242], ["Sn", "1b", 0.1258, 0.5, 0.8757], ["Sn", "1b", 0.3789, 0.5, 0.6266], ["Sn", "1b", 0.6283, 0.5, 0.3751], ["Sn", "1b", 0.8761, 0.5, 0.127]]}}, "notes_on_the_results": {"notes": ["The formation energy is relative to ω-Ti (lower in r²SCAN than its usual form), fcc Pd (ferromagnetic in r²SCAN, unlike the real metal; the moments lower that metal by about 10 meV per Pd atom), fcc Pt and grey Sn.", "No moments survive from a start with parallel spins.", "The band gap is indirect, from Γ to the zone-boundary point k = (0.5, 0.5, −0.5). The least direct gap lies at Γ. Here k is in the reciprocal axes of the conventional cell."]}, "run_times": {"relaxation_and_ground_state": ["The learned potential PET-MAD, first guess at the structure, which DFT may not use (24 atoms): 14 s on 4 vCPUs (AMD EPYC).", "r²SCAN single point, 3 runs (24 atoms): from 23 s (24 k-points, spin-polarised) to 30 s (96 k-points) on 16 vCPUs (AMD EPYC), summing to 79 s.", "r²SCAN single point (24 atoms, 30 k-points): 38 s on 4 vCPUs (AMD EPYC).", "r²SCAN relaxation (24 atoms, 40 k-points, 4 steps): 31 s on 16 vCPUs (AMD EPYC).", "r²SCAN single point with band energies, 2 runs (24 atoms, 60 k-points): 21 s (bands at 10 k-points) and 55 s (bands at 91 k-points) on 16 vCPUs (AMD EPYC).", "r²SCAN+SOC single point with band energies (24 atoms, 30 k-points, bands at 12 k-points): 61 s on 16 vCPUs (AMD EPYC).", "Together these used 69 vCPU-minutes."]}}